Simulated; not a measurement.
{"step": "N(CH3)2* → CH3NCH2* + H*", "face": "tetragonal WSi₂(112)", "about": "Part of a network of reactions for the thermal atomic layer deposition of WSi2 on itself. The slab was cut from the crystal at rev-vdW-DF2's lattice (a = 3.226, c = 7.858 Å), and is 8.4 Å thick, with its lowest 57% of atoms held and Si outermost. In rev-vdW-DF2 it had the lowest surface energy of 19 endings of 9 low-index faces that aren't polar, each in its smallest cell, at chemical potentials midway between those of the film's equilibria with its two neighbouring solids. In rev-vdW-DF2's tests of this slab with Cl, CO and an adatom, a finer k-mesh than the energies' moved an energy of adsorption by up to 0.005 eV (0.3%), a wider cell (where the site was the same) by 0.04 eV (2.4%), and more held layers by 0.09 eV (5.5%), where the percentages are of those energies' mean size. Its outer atoms shift off their symmetric places, in patterns that lie within 0.02 eV a cell of one another. The film is taken to be this form of the crystal, though it may grow in another, or be amorphous.", "method": "Plane-wave PAW DFT in our DFT code. rev-vdW-DF2 made the structures and vibrations, from starts that learned potentials proposed, and r²SCAN+rVV10, optB88-vdW and RPBE are single points on those structures. optB88-vdW is close kin to rev-vdW-DF2, so their agreement shows little, and RPBE has no dispersion, so it binds large fragments too weakly. A star marks what is adsorbed. Each fragment is alone in its cell on a clean face, where a film that grows is crowded and rough. Energies are electronic, with no zero-point energy unless they say so. The slab is W24Si60, with its lowest 48 atoms held, in a cell of 1.24 nm² by 25 Å, with a dipole correction. Its k-mesh is 2×2 shifted for structures and 3×3 for energies, which are extrapolated from a Gaussian smearing of 0.2 eV. Each energy had a search for lower electronic states. rev-vdW-DF2's also tested for a magnet, and the other methods have spin only where it found one. Wavenumbers are with the slab held still, so by the reduced mass the stretch of a bond to one of its atoms is too low, by up to about half where that atom is much the lighter. Reactants and products are each at their lowest found, and apart, from runs that aren't among those timed here. Atoms count as bonded within 1.22 times the sum of their covalent radii plus 0.1 Å, and hollows of different stacking aren't told apart.", "search": "The learned potential PET-MAD began 18 scans and 40 guesses with the bonds half made, and refined the lowest, which it also tried at 24 other places. Another learned potential climbed from 32 copies of the lowest tops. DFT tried 2 of the lowest paths, and a lower one may exist. Moves between sites and conformers are taken to be faster than the step. One calculator jumped between all these structures, which is the likely cause of any warning on its trajectory's energy.", "known_errors": ["Against 15 barriers of small molecules on Ru, Rh, Ir and NiAl, derived from measurements (three are those of functionals that match molecular beams, one of them RPBE), the mean absolute error was 0.41 eV (46% of the mean size) in rev-vdW-DF2, 0.50 (55%) in r²SCAN+rVV10, 0.35 (39%) in optB88-vdW and 0.16 (18%) in RPBE. On average rev-vdW-DF2 put the 7 from the gas 0.56 eV (77%) too low, the 5 splittings on the surface 0.29 eV (31%) too low and the 3 recombinations 0.28 eV (22%) too high. In rev-vdW-DF2, 29 differences between them of over 0.2 eV (0.87 on average) were 58% off, and 86% had the right sign. So rev-vdW-DF2 missed our pass mark (0.2 eV and 25%, with differences under 50% off and 85% right in sign). RPBE met it. Trends between faces are barely tested. No measured case had a halogen, a precursor or a large ligand, or was on Mo or a silicide.", "A random 162 steps were searched again on PET-MAD alone, about three times as hard and from another seed. In rev-vdW-DF2 its top was over 0.1 eV lower (about 14% of a typical barrier) in 24, and that much higher in 11. Only 10 of the lower ones were converged saddles that lead to the products, and those were at most 0.5 eV lower.", "As a test of the program alone, VASP made r²SCAN+rVV10 single points on the same structures for 1099 steps of smaller fragments without spin. Its barriers differed from our DFT code's by a mean 0.004 eV (0.6% of their mean size), and by at most 0.03."], "outcome": "The top is a saddle that was converged on DFT's forces, with a negative curvature along its mode. DFT relaxations from its two sides gave the structures before and after it. Those could stop at 0.05 eV/Å, so either may be a shelf and no true minimum.", "top_above_the_reactants_eV": {"rev-vdW-DF2": 1.16, "r²SCAN+rVV10": 1.2, "optB88-vdW": 1.19, "RPBE": 1.34, "range": "0.18 eV, 15% of their mean size (0.04 eV without RPBE)"}, "reaction_energy_eV": {"rev-vdW-DF2": 0.25, "r²SCAN+rVV10": 0.22, "optB88-vdW": 0.2, "RPBE": 0.4, "range": "0.20 eV, 75% of their mean size (0.05 eV without RPBE)", "signs": "agree"}, "rates": {"about": "By transition-state theory, at kT/h over the highest in free energy of the top and the two sides, with no tunnelling, diffusion or count of equivalent paths. Where two fragments meet, a constant is per site, and is to be multiplied by both coverages. The adsorbate's atoms vibrate harmonically on a rigid slab, with imaginary modes and those under 50 cm⁻¹ raised to that, which understates the entropy of what is loosely bound.", "°C": [200, 300, 400], "forward": {"rev-vdW-DF2_zero_point_change_to_the_top_eV": -0.16, "rev-vdW-DF2_prefactor_over_the_top_at_300_°C_per_s": "1.1e+12", "log10_rate_constant_per_s": {"rev-vdW-DF2": [1.3, 3.2, 4.6], "r²SCAN+rVV10": [0.9, 2.9, 4.3], "optB88-vdW": [1.0, 3.0, 4.3], "RPBE": [-0.6, 1.6, 3.2], "range": [1.9, 1.6, 1.4], "range_without_RPBE": [0.4, 0.3, 0.3]}}, "backward": {"rev-vdW-DF2_zero_point_change_to_the_top_eV": -0.05, "rev-vdW-DF2_prefactor_over_the_top_at_300_°C_per_s": "1.8e+13", "log10_rate_constant_per_s": {"rev-vdW-DF2": [4.1, 5.7, 6.9], "r²SCAN+rVV10": [3.4, 5.2, 6.4], "optB88-vdW": [3.3, 5.1, 6.4], "RPBE": [3.8, 5.5, 6.7], "range": [0.8, 0.6, 0.5], "range_without_RPBE": [0.8, 0.6, 0.5]}}}, "in_rev-vdW-DF2": {"apart": {"N(CH3)2*": "N to 1 Si", "CH3NCH2*": "C to 1 Si; N to 1 Si", "H*": "H to 1 Si"}, "along_the_path": {"before": {"eV_against_the_top_on_the_structures_mesh": -1.19, "parting_C1–H3_Å": 1.11, "bonded": "N to 1 Si"}, "top": {"eV_against_the_top_on_the_structures_mesh": 0.0, "parting_C1–H3_Å": 1.75, "bonded": "H to 1 Si; N to 1 Si"}, "after": {"eV_against_the_top_on_the_structures_mesh": -0.53, "parting_C1–H3_Å": 4.54, "bonded": "H to 1 Si; N to 1 Si"}}, "at_the_top": {"bonds_to_the_slab_Å": {"H3–Si(s)": [1.66], "N5–Si(s)": [1.87]}, "own_bonds_Å": {"C1–H2": 1.09, "C1–H4": 1.09, "C1–N5": 1.33, "N5–C6": 1.47, "C6–H7": 1.1, "C6–H8": 1.1, "C6–H9": 1.1}, "bader_charge_e": -0.76, "bader_charges_e": {"C1": 0.52, "H2": 0.08, "H3": -0.43, "H4": 0.06, "N5": -1.39, "C6": 0.31, "H7": 0.04, "H8": 0.04, "H9": 0.02}, "work_function_eV": {"clean": 4.63, "with_it": 3.8}, "largest_move_of_a_slab_atom_Å": 0.41, "wavenumbers_cm-1": "705i 82 105 120 188 257 306 394 515 658 809 921 989 1071 1094 1222 1266 1373 1393 1425 1431 1487 2929 2997 3002 3035 3111", "structure_Å": "C1 0.00 0.00 2.20; H2 0.61 0.75 1.70; H3 -1.43 0.78 1.54; H4 -0.34 0.20 3.22; N5 0.12 -1.26 1.80; C6 -0.56 -2.30 2.58; H7 -1.63 -2.33 2.33; H8 -0.13 -3.28 2.33; H9 -0.43 -2.10 3.65; Si(s) -2.10 1.31 0.12; Si(s) 0.71 -1.63 0.06"}}, "doubts": ["Some of these results are doubtful; see the notes after them."], "notes_on_the_results": {"doubts": ["CH3NCH2* moves an atom of the slab by 1.35 Å, so it doesn't simply lie on the face as that was cut."]}, "run_times": ["a search for a fragment's poses with the learned potential PET-MAD (93 atoms): 548 s on 16 vCPUs (AMD EPYC).", "a search for a step's saddles with the learned potential PET-MAD (93 atoms): 1,192 s on 16 vCPUs (AMD EPYC).", "rev-vdW-DF2 search for a saddle and its ends in our DFT code, with the learned potential PET-MAD choosing the steps (93 atoms): 578 s on 16 vCPUs (Intel Xeon).", "rev-vdW-DF2 relaxation of a slab in our DFT code (84 atoms): 26 s on 16 vCPUs (AMD EPYC).", "rev-vdW-DF2 single point on a slab in our DFT code, with a search for lower electronic states, 3 runs (84 to 93 atoms): 16 to 211 s each on 16 vCPUs (AMD EPYC).", "r²SCAN+rVV10 single point on a slab in our DFT code, with a search for lower electronic states, 2 runs (84 to 93 atoms): 82 to 99 s each on 16 vCPUs (AMD EPYC).", "optB88-vdW single point on a slab in our DFT code, with a search for lower electronic states, 2 runs (84 to 93 atoms): 29 to 64 s each on 16 vCPUs (AMD EPYC, Intel Xeon).", "RPBE single point on a slab in our DFT code, with a search for lower electronic states, 2 runs (84 to 93 atoms): 19 to 78 s each on 16 vCPUs (AMD EPYC, Intel Xeon).", "searches for saddles and their ends with a learned potential, and not DFT (93 atoms): 8 s on one shared H100.", "rev-vdW-DF2 force constants of an adsorbate by finite differences in our DFT code, 2 runs (93 atoms): 371 to 661 s each on 16 vCPUs (AMD EPYC)."]}